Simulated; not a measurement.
{"formula": "AlF3", "space_group": "P4/nmm", "property": "point defect", "of": {"defect": "Si on Al's site", "site": ["Al", "2c", 0.25, 0.25, 0.0907]}, "method": {"name": "HSE06 supercell at one k-point, with the atoms held where r²SCAN left them after a search in PBEsol, and corrected for its size", "program": "VASP 6.6.1, with our DFT code for the band gap and the permittivities, and pydefect 0.10.1 for the correction", "known_error": "Twenty donors' levels were 0.13 eV from measured ones on average, but the eight deeper than 0.1 eV were 0.3 off and the worst 1.2."}, "notes": ["Only the nearest neighbours are listed, so longer bonds may be left out.", "The remaining notes are on the crystal's structure and ground state.", "A real form can lie above another if it is made at high pressure or temperature. DFT can also misrank two forms, as r²SCAN puts rutile above anatase, and hcp Co above bcc.", "The gap of a halide in r²SCAN is typically 25 to 35% too narrow, by our tests."], "caution": "Some of these results are doubtful; see the notes after them.", "values": {"host_band_gap_eV": 10.03, "stable_charges": [1, -1], "transition_levels": [{"charges": "+1/-1", "above_valence_band_eV": 7.89, "below_conduction_band_eV": 2.13}]}, "structure": {"origin_choice": 2, "cell": {"a": 10.2, "c": 7.188}, "sites": [["Al", "2c", 0.25, 0.25, 0.0907], ["Al", "2c", 0.25, 0.25, 0.5876], ["Al", "4d", 0, 0, 0], ["Al", "8i", 0.25, 0.5864, 0.6715], ["F", "2c", 0.25, 0.25, 0.3378], ["F", "2c", 0.25, 0.25, 0.8412], ["F", "4f", 0.75, 0.25, 0.2448], ["F", "8h", 0.1267, 0.8733, 0.5], ["F", "8i", 0.25, 0.0764, 0.5887], ["F", "8j", 0.1212, 0.1212, 0.0909], ["F", "16k", 0.0516, 0.6225, 0.1629]], "relaxed_in": "r²SCAN", "starting_structure": "a measured one from the Crystallography Open Database"}, "ground_state": {"method": "r²SCAN", "program": "our DFT code", "energy_above_hull_meV_per_atom": 23, "magnetic_order": "none"}, "notes_on_the_results": {"notes": ["Charges from +1 to −1 were calculated, in a supercell of 128 atoms whose images lie 12.5 Å apart. There, at one mean-value k-point, away from Γ, VASP relaxed 13 defect structures with PBEsol, and then, with r²SCAN, the best at each charge that the defect held. A relaxation stops, often at its first step in the second functional, once it is predicted to gain under 4 meV more in the first or 8 meV in the second, and that gain is counted. One that runs out of steps may have up to 50 meV left. The size correction (after Kumagai and Oba) uses a static permittivity of 4.4 to 4.8 by axis. Of three sites it is on the one that is lowest at a charge of +1, by 0.01 and 0.13 eV in PBEsol. Its other charges were started only there, and on another site its levels may differ. Of the four sites that Al has, only three were calculated.", "VASP then ran HSE06 on three of the defect's structures and on the perfect cell, with the atoms held. Those are the states that were stable in r²SCAN or might become so, and the hybrid hasn't tested any other charge. The valence-band top is the perfect cell's highest level, moved by r²SCAN's step from its k-point to the true top, and the gap of 10.0 eV is HSE06's by our DFT code.", "As the Fermi level rises through the gap, the defect's charge goes from +1 to −1. (+1/−1) lies 7.89 eV above the valence-band top and 2.13 eV below the conduction-band bottom. It takes more than one electron at once (negative U), and there the charge 0 lies 0.67 eV higher.", "Counting from the valence-band top, the study from r²SCAN's energies, in the same gap, has (+1/−1) at 7.94 eV.", "At a charge of +1, it has 6 F at 1.71 Å, where Al had 6 F at 1.78 to 1.86 Å. At a charge of −1, it has 4 F at 1.86 to 2.11 Å, where Al had 6 F at 1.78 to 1.86 Å (of which 2 F are now 2.42 to 2.48 Å away), and 2 F atoms have moved 0.7 to 0.8 Å away from the defect's site.", "HSE06 often makes so wide a gap too narrow, by a few tenths of an eV or, in the widest, by over 2 eV, so levels may lie further from one edge or both than is given, and one just inside the true gap may be missed.", "The remaining notes are on the crystal's structure and ground state.", "The crystal lies 23 meV per atom above another structure of this formula, a measured one (COD 1000467) in space group R-3c."]}, "run_times": {"this_property": ["Our DFT code, r²SCAN single point (64 atoms, 16 k-points): 34 s on 4 vCPUs (AMD EPYC).", "Our DFT code, HSE06 single point (64 atoms, 8 k-points): 1.8 min on 32 vCPUs (AMD EPYC).", "Our DFT code, r²SCAN single point with band energies (64 atoms, 36 k-points, bands at 4 k-points): 17 s on 16 vCPUs (AMD EPYC).", "Our DFT code, r²SCAN DFPT Γ-point phonons, permittivity and Born charges with their ground state (64 atoms, 16 k-points, further k-points of its own for the field's response): 3.8 min on 16 vCPUs (AMD EPYC).", "pydefect, finite-size charge corrections, 14 runs: 2 to 3 s each on 4 vCPUs (AMD EPYC), summing to 31 s.", "Its runs, timed or not, include those on the perfect crystal, and the semilocal search for the defect's structures."]}}